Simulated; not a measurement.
{"formula": "MnTe2", "space_group": "Pa-3", "property": "relaxed structure and ground state", "method": {"name": "SCAN", "program": "VASP 6.6.1", "in_general": "The crystal is relaxed with density functional theory in VASP, a plane-wave PAW code, using SCAN, a meta-GGA functional, with spin. DFT starts from a learned potential's guess (PET-MAD or PET-OMat) where that lies near the starting structure, and from the starting structure too where the guess goes far. A few collinear magnetic orders are tried wherever a moment survives, and the relaxation keeps the starting symmetry unless such an order lowers it. All this is at 0 K, for perfectly ordered crystals, without zero-point energy, spin–orbit coupling, a Hubbard U or long-range dispersion forces. VASP gives the energies, forces and stresses, and our own optimiser moves the atoms and the cell, with the stress corrected for the finite cutoff.", "caveats": ["The ground state's runs didn't search the filling of the open d or f shell, so a state of lower energy, perhaps with a gap, may have been missed."]}, "structure": {"cell": {"a": 6.883}, "sites": [["Mn", "4a", 0, 0, 0], ["Te", "8c", 0.3831, 0.3831, 0.3831]], "relaxed_in": "SCAN", "starting_structure": "a measured one from the Crystallography Open Database", "before_relaxation": {"space_group": "Pa-3", "cell": {"a": 6.943}, "sites": [["Mn", "4a", 0, 0, 0], ["Te", "8c", 0.386, 0.386, 0.386]]}}, "values": {"volume_Å3_per_atom": 27.18, "density_g_per_cm3": 6.32, "formation_energy_eV_per_atom": -0.319, "band_gap_eV": 0.0, "magnetic_order": "antiferromagnetic", "net_spin_moment_μB_per_formula_unit": 0.0, "largest_atomic_spin_moment_μB": 4.34}, "measured": ["Measured at an unlisted temperature: a = 6.943 Å (Elliott, Journal of the American Chemical Society, 1937; COD 1011352). Cells that old were often given in kX units, and so may be 0.2% too short. The relaxed volume is 2.6% smaller. In the measured cell, the relaxed fractional coordinates put every atom within 0.04 Å of its measured place."], "notes_on_the_results": {"notes": ["Relaxed MnTe₂: space group Pa-3, 12 atoms in the primitive cell, 27.18 Å³ per atom, 6.32 g/cm³", "Neighbours: Mn has 6 Te at 2.87 Å [MnTe₆ octahedron, angles 85 to 95°]. Te has 1 Te at 2.79 Å and 3 Mn at 2.87 Å.", "DFT ends in this structure both from the starting structure and from a learned potential's guess.", "Formation energy: −0.319 eV per atom, from antiferromagnetic δ-Mn (space group Im-3m, not its usual form) and trigonal Te (space group P3_121).", "Magnetism: antiferromagnetic, with no net moment. Spins are opposed in 2/3 of the Mn–Mn pairs at 4.87 Å and in none at 6.88 Å. The spins form alternating (100) layers, 3.4 Å apart. The moments within atomic spheres, whose radii are about 0.4 of each atom's shortest bond and so grow with it, are Mn ±4.34 μB.", "No state is clearly lower than this one, of those found from seven collinear starts. On the structure relaxed from parallel spins, rougher runs with fewer k-points give the states these energies in meV per Mn, by the share of Mn–Mn pairs that are opposed: 2/3 at 4.91 Å and 1/3 at 6.95 Å, −102; this order (2/3 at 4.91 Å and none at 6.95 Å), −101; half at 4.91 Å and 2/3 at 6.95 Å, −81; half at 4.91 Å and all at 6.95 Å, −80; parallel, 0. With each relaxed and with the full k-points, this state lies 108 meV per Mn below parallel spins. The list leaves out further states, from −76 up.", "This order strains the crystal by up to 0.3%, which is averaged out in the structure above.", "Band gap (SCAN): none, as the valence and conduction bands overlap, by at least 0.22 eV. The density of states at the Fermi level, averaged over about 0.1 eV, is 0.08 per eV per atom."]}, "run_times": {"this_calculation": ["VASP, SCAN single point, 10 runs (12 atoms, spin-polarised, light settings): from 3.9 min (3×3×3 k-mesh) to 11 min (128 k-points) on 4 vCPUs, summing to 79 min.", "VASP, SCAN single point, 24 runs (spin-polarised): from 4.7 min (12 atoms, 5×5×5 k-mesh, light settings) to 38 min (24 atoms, 64 k-points, light settings) on 16 vCPUs, summing to 5.8 h.", "The learned potential PET-OMat, finite-difference Hessian to precondition DFT's relaxation, 10 runs: from 7 s (12 atoms) to 13 s (24 atoms) on 4 vCPUs (Intel Xeon), summing to 99 s.", "VASP, SCAN relaxation, 8 runs (12 atoms, spin-polarised): from 9.3 min (3×3×3 k-mesh, 3 steps) to 25 min (54 k-points, 4 steps) on 16 vCPUs, summing to 2.3 h.", "VASP, SCAN relaxation, 2 runs (spin-polarised): 37 min (12 atoms, 5×5×5 k-mesh, 7 steps) and 43 min (24 atoms, 18 k-points, 4 steps) on 32 vCPUs (AMD EPYC).", "VASP, SCAN single point with band energies (12 atoms, 128 k-points, bands at 161 k-points, spin-polarised): 43 min on 16 vCPUs (AMD EPYC).", "Together these used 189 vCPU-hours."]}}